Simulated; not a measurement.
{"series": "Guests making the same hops into vacancies of amorphous WSi₂, in which only the guest changes", "guest": "Pt", "host": "amorphous WSi₂", "what": "One Pt atom on a site of W, hopping into a vacancy of that site's element beside it. A real glass needn't diffuse by vacancies, which can close up, above all when it's warm.", "method": "Plane-wave PAW DFT in our DFT code, in neutral cells at the host's own lattice, with a Gaussian smearing of 0.1 eV and no vibrational terms. r²SCAN relaxed the atoms to about 0.025 eV/Å, and ran climbing-image elastic bands to 0.06, at the one k-point (¼, ¼, ¼) and without the program's default test that a top has only one unstable direction. Its energies are single points with a search for lower electronic states, on a shifted 2×2×2 mesh, with a smooth cutoff centred on 570 eV, and are extrapolated to no smearing. PBEsol and RPBE have the same structures, scaled to the host's volume in that functional, with no relaxation or search of their own, so a very low barrier can come out negative. They start from r²SCAN's state, or for a foreign guest from V to Ni afresh, with a moment on it.", "search": "The learned potential PET-MAD-S 1.6 tried 24 random vacancies, each with up to three of its nearest like atoms. 23 stayed open at both ends of a hop with a barrier, and each took its easiest such hop. r²SCAN ran 12 of them for the host's own atom, and these are among those that it confirmed. So they aren't a fair sample of all its sites, and probably favour that atom over a guest. A guest starts from that atom's band. The potential also relaxed three bowed paths for it, and r²SCAN ran the lowest that went another way, if that was about as low. Other neighbours' hops, and the vacancy's way back round the guest, weren't tried.", "definitions": "The substitution energy is that of exchanging a host atom for the guest, with both elements as reservoirs. It and the binding count from any lower state to which the host relaxed once its atom was put back (host_settled_by_eV). A vacancy's formation energy is against its own element too. The binding is positive where the guest makes the vacancy cheaper to form. The barrier is the path's top over its start. The activation over the host's own atom is the guest's barrier, less that atom's on the same hop and less the binding. An element's reference is its crystal, relaxed in each functional: face-centred cubic Pt; body-centred cubic W. A rate is (kT/h) exp(−barrier/kT), with that prefactor assumed, for a guest that is already at the start. It ignores the hop back, and so is no rate of diffusion. Neighbours lie within 0.45 Å of the sum of the two covalent radii. Charges and volumes are Bader's, and are null where the program warned of unstable basins at or beside the guest, and for Be, whose charges proved erratic. Moments are Hirshfeld's, and in a host that is otherwise no magnet a small one on the cell alone may be an artefact. atoms_near lists those within 3.6 Å of the guest, by their x, y and z from it in Å. band is at the one k-point, and gives each image's distance of the guest from its start in Å, and its energy in eV. Of the other bands, an unfinished one was usually stopped as too high, so its top is no saddle, and one to no well ends under 0.05 eV below its top. band's_warnings are the program's own codes. estimated_change_at_a_relaxed_volume_eV comes from the pressures and the bulk modulus, and isn't included in any value.", "lab_check": "This sort of host hasn't been checked. In metallic glasses, changes between guests in the main method's mean activation over the host's own atom missed those in measured activation energies of diffusion by 105% of their size.", "known_errors": "Sites differ, and one guest's barriers in one host scatter by a median 60% of their mean. A missed path leaves a barrier too high. Twice as many bowed paths from another seed moved 48 barriers by a mean of 0.000 eV (0.0% of their mean size). Going from the one k-point to the mesh moved 1309 barriers of voids and vacancies by a mean of 0.05 eV (5% of their mean size), and a 3×3×3 mesh then moved 16 voids' barriers by a mean of 0.02 eV (1% of their mean size). VASP's r²SCAN, on the same structures, differed from 23 barriers by a mean of 0.005 eV (0.5% of their mean size). The test of a top's order left 13 voids' barriers unchanged, 12 of them in metallic glasses. Three more, in trial cells of nitrides, gave no comparison, as the repeat found a lower start. No larger cell was tried.", "the_host": {"cells": "3 periodic cells with no surface, chosen from four or five for a low energy and no strong Bragg peak, though so small a cell can be partly ordered or demixed. Learned potentials quenched them from the melt (NEP89, under 1 GPa, at about 2 and 10 K/ps). The learned PET-MAD-S 1.6 annealed each briefly and kept whichever of 580 or more local disturbances, swaps of unlike atoms among them, lowered it, and r²SCAN relaxed it to about zero stress. Such a glass can still settle further, and a deposited film can be more porous, less pure or crystalline.", "atoms_in_a_cell": {"Si": 72, "W": 36}, "in_r²SCAN_without_spin": {"density_g_cm3": 9.02, "one_cell's_rough_bulk_modulus_GPa": 180, "states_at_the_Fermi_level_per_eV_and_atom": 0.32, "mean_Bader_charges_e": {"Si": -0.1, "W": 0.2}}}, "over_the_hops": {"on_W_sites": {"substitution_energy_eV": {"count": 4, "mean": {"r²SCAN": -0.4, "PBEsol": -0.34, "RPBE": -0.38}, "r²SCAN's_range": [-0.75, -0.18], "r²SCAN's_standard_error": 0.12, "methods'_agreement_beyond_0.05_eV": {"on_each_member's_sign": {"agree": 4, "disagree": 0}, "on_each_pair's_order": {"agree": 5, "disagree": 1}}}, "binding_to_the_vacancy_eV": {"count": 4, "mean": {"r²SCAN": 0.54, "PBEsol": 0.42, "RPBE": 0.42}, "r²SCAN's_range": [0.02, 0.87], "r²SCAN's_standard_error": 0.18, "methods'_agreement_beyond_0.05_eV": {"on_each_member's_sign": {"agree": 3, "disagree": 0, "too_close_to_tell": 1}, "on_each_pair's_order": {"agree": 4, "disagree": 1, "too_close_to_tell": 1}}}, "barrier_eV": {"count": 4, "mean": {"r²SCAN": 1.45, "PBEsol": 1.46, "RPBE": 1.3}, "r²SCAN's_range": [1.09, 1.77], "r²SCAN's_standard_error": 0.15, "methods'_agreement_beyond_0.05_eV": {"on_each_member's_sign": {"agree": 4, "disagree": 0}, "on_each_pair's_order": {"agree": 4, "disagree": 0, "too_close_to_tell": 2}}}, "activation_over_the_host's_own_atom_eV": {"count": 4, "mean": {"r²SCAN": -1.44, "PBEsol": -1.31, "RPBE": -1.36}, "r²SCAN's_range": [-1.85, -1.01], "r²SCAN's_standard_error": 0.18, "methods'_agreement_beyond_0.05_eV": {"on_each_member's_sign": {"agree": 4, "disagree": 0}, "on_each_pair's_order": {"agree": 6, "disagree": 0}}}}}, "hops": [{"hop": 1, "cell": 1, "between_sites_of": "W", "barrier_eV": {"r²SCAN": 1.77, "PBEsol": 1.58, "RPBE": 1.52}, "end_over_start_eV": {"r²SCAN": 0.49, "PBEsol": 0.42, "RPBE": 0.42}, "substitution_energy_eV": {"r²SCAN": -0.18, "PBEsol": -0.07, "RPBE": -0.11}, "binding_to_the_vacancy_eV": {"r²SCAN": 0.02, "PBEsol": 0.02, "RPBE": 0.04}, "activation_over_the_host's_own_atom_eV": {"r²SCAN": -1.35, "PBEsol": -1.31, "RPBE": -1.37}, "barrier_of_the_host's_own_atom_eV": {"r²SCAN": 3.1, "PBEsol": 2.87, "RPBE": 2.85}, "vacancy's_formation_energy_with_no_guest_eV": {"PBEsol": 0.67, "RPBE": 0.39}, "log10_of_the_hop's_rate_per_s": {"100 °C": {"r²SCAN": -11.0, "PBEsol": -8.4, "RPBE": -7.7, "spread": 3.3}, "400 °C": {"r²SCAN": -0.1, "PBEsol": 1.3, "RPBE": 1.8, "spread": 1.9}}, "in_r²SCAN": {"with_no_vacancy": {"distance_from_the_site_Å": 0.4, "neighbours": {"Si": {"count": 8, "shortest_Å": 2.4, "mean_Å": 2.56}, "W": {"count": 2, "shortest_Å": 3.03, "mean_Å": 3.14}}, "charge_e": -1.55, "volume_Å³": 21.0, "moment_μB": 0.0}, "at_the_start": {"neighbours": {"Si": {"count": 8, "shortest_Å": 2.46, "mean_Å": 2.56}, "W": {"count": 1, "shortest_Å": 3.25, "mean_Å": 3.25}}, "charge_e": -1.53, "volume_Å³": 22.0, "moment_μB": 0.0, "atoms_near": "Si -1.23 -1.13 1.80; Si -1.08 1.70 1.42; Si -0.28 -2.02 -1.42; Si 1.24 -1.95 1.05; Si -2.22 0.72 -1.03; Si 2.23 0.73 1.09; Si 0.98 2.06 -1.44; Si -0.21 0.38 -2.68; W -2.83 -1.61 -0.07; Si 2.90 0.75 -1.77"}, "at_the_top": {"neighbours": {"Si": {"count": 6, "shortest_Å": 2.33, "mean_Å": 2.54}}, "charge_e": -1.41, "volume_Å³": 22.3, "moment_μB": 0.0, "atoms_near": "Si -0.08 -0.23 2.32; Si 1.35 1.73 0.96; Si -1.54 -1.55 -1.04; Si -2.23 0.49 1.08; Si 1.63 1.24 -1.81; Si 2.45 -1.10 0.97; Si 1.13 -2.94 -0.35; Si -1.73 2.67 0.25; Si -0.22 2.78 -1.58; Si -1.42 1.06 -2.78; Si -0.03 -0.75 -3.45"}, "moving_most_across_the_top": "the guest", "at_the_end": {"neighbours": {"Si": {"count": 6, "shortest_Å": 2.34, "mean_Å": 2.58}, "W": {"count": 2, "shortest_Å": 2.97, "mean_Å": 3.12}}, "charge_e": -1.44, "volume_Å³": 23.1, "moment_μB": 0.0}, "jump_Å": 3.04, "neighbours_left_behind": 8, "other_atoms_that_moved_over_1_Å": ["Si 1.8", "Si 1.3", "Si 1.1", "Si 1.1"], "band": [[0.0, 0.0], [0.0, -0.03], [0.1, 0.0], [0.1, 0.37], [0.1, 0.32], [0.0, 0.86], [0.4, 1.09], [1.2, 1.75], [2.2, 0.99], [2.5, 1.15], [3.0, 0.42]], "band's_warnings": ["neb_end_point"], "moved_with_spin": false, "rise_in_the_cell's_pressure_from_start_to_top_GPa": -0.17, "estimated_change_at_a_relaxed_volume_eV": {"barrier": 0.0}}}, {"hop": 2, "cell": 1, "between_sites_of": "W", "barrier_eV": {"r²SCAN": 1.34, "PBEsol": 1.34, "RPBE": 1.16}, "end_over_start_eV": {"r²SCAN": -0.24, "PBEsol": -0.17, "RPBE": -0.15}, "substitution_energy_eV": {"r²SCAN": -0.28, "PBEsol": -0.45, "RPBE": -0.44}, "binding_to_the_vacancy_eV": {"r²SCAN": 0.87, "PBEsol": 0.47, "RPBE": 0.52}, "activation_over_the_host's_own_atom_eV": {"r²SCAN": -1.85, "PBEsol": -1.56, "RPBE": -1.59}, "barrier_of_the_host's_own_atom_eV": {"r²SCAN": 2.33, "PBEsol": 2.43, "RPBE": 2.23}, "vacancy's_formation_energy_with_no_guest_eV": {"r²SCAN": 2.34, "PBEsol": 2.19, "RPBE": 1.98}, "log10_of_the_hop's_rate_per_s": {"100 °C": {"r²SCAN": -5.3, "PBEsol": -5.2, "RPBE": -2.7, "spread": 2.6}, "400 °C": {"r²SCAN": 3.1, "PBEsol": 3.1, "RPBE": 4.5, "spread": 1.4}}, "in_r²SCAN": {"with_no_vacancy": {"distance_from_the_site_Å": 0.4, "neighbours": {"Si": {"count": 6, "shortest_Å": 2.42, "mean_Å": 2.6}, "W": {"count": 5, "shortest_Å": 2.82, "mean_Å": 2.96}}, "charge_e": -1.36, "volume_Å³": 19.2, "moment_μB": 0.0}, "at_the_start": {"neighbours": {"Si": {"count": 5, "shortest_Å": 2.39, "mean_Å": 2.48}, "W": {"count": 4, "shortest_Å": 2.94, "mean_Å": 2.99}}, "charge_e": -1.46, "volume_Å³": 21.1, "moment_μB": 0.0, "atoms_near": "Si -1.04 -1.08 -1.87; Si 1.80 -1.03 -1.26; Si 0.14 -1.38 2.01; Si -0.37 2.14 -1.33; Si -2.35 -0.90 0.60; W 2.54 -0.97 1.11; W -2.61 1.36 -0.33; Si -0.73 2.68 1.15; W 1.30 1.36 2.35; W -1.64 0.60 2.51; Si 2.20 1.54 -1.69; Si 1.83 2.91 0.27"}, "at_the_top": {"neighbours": {"Si": {"count": 4, "shortest_Å": 2.31, "mean_Å": 2.35}, "W": {"count": 2, "shortest_Å": 2.85, "mean_Å": 3.06}}, "charge_e": -1.62, "volume_Å³": 24.0, "moment_μB": 0.0, "atoms_near": "Si 0.47 -0.07 2.26; Si -1.09 0.84 -1.88; Si 1.85 -0.26 -1.46; Si -2.35 0.15 0.36; W 2.69 -0.11 0.94; Si -0.35 -2.73 1.64; W -1.62 1.62 2.32; Si -2.74 -1.52 -1.41; W 1.39 2.33 2.23; Si 2.34 -2.64 0.47"}, "moving_most_across_the_top": "the guest", "at_the_end": {"neighbours": {"Si": {"count": 8, "shortest_Å": 2.45, "mean_Å": 2.59}, "W": {"count": 1, "shortest_Å": 3.2, "mean_Å": 3.2}}, "charge_e": -1.31, "volume_Å³": 20.8, "moment_μB": 0.0}, "jump_Å": 2.41, "neighbours_left_behind": 4, "other_atoms_that_moved_over_1_Å": [], "band": [[0.0, 0.0], [0.0, 0.03], [0.1, 0.08], [0.1, 0.28], [0.5, 0.72], [1.0, 1.27], [1.5, 0.86], [2.0, 0.04], [2.3, -0.2], [2.4, -0.29], [2.4, -0.31]], "moved_with_spin": false, "rise_in_the_cell's_pressure_from_start_to_top_GPa": 0.4, "estimated_change_at_a_relaxed_volume_eV": {"barrier": 0.0}}}, {"hop": 3, "cell": 2, "between_sites_of": "W", "barrier_eV": {"r²SCAN": 1.09, "PBEsol": 1.31, "RPBE": 1.07}, "end_over_start_eV": {"r²SCAN": 0.37, "PBEsol": 0.24, "RPBE": 0.23}, "substitution_energy_eV": {"r²SCAN": -0.75, "PBEsol": -0.6, "RPBE": -0.68}, "binding_to_the_vacancy_eV": {"r²SCAN": 0.67, "PBEsol": 0.68, "RPBE": 0.6}, "activation_over_the_host's_own_atom_eV": {"r²SCAN": -1.01, "PBEsol": -0.97, "RPBE": -0.99}, "barrier_of_the_host's_own_atom_eV": {"r²SCAN": 1.42, "PBEsol": 1.6, "RPBE": 1.46}, "vacancy's_formation_energy_with_no_guest_eV": {"PBEsol": 1.51, "RPBE": 1.26}, "log10_of_the_hop's_rate_per_s": {"100 °C": {"r²SCAN": -1.8, "PBEsol": -4.7, "RPBE": -1.5, "spread": 3.2}, "400 °C": {"r²SCAN": 5.0, "PBEsol": 3.4, "RPBE": 5.2, "spread": 1.8}}, "in_r²SCAN": {"with_no_vacancy": {"distance_from_the_site_Å": 0.8, "neighbours": {"Si": {"count": 6, "shortest_Å": 2.45, "mean_Å": 2.51}, "W": {"count": 3, "shortest_Å": 2.76, "mean_Å": 2.91}}, "charge_e": -1.35, "volume_Å³": 20.5, "moment_μB": 0.0}, "at_the_start": {"neighbours": {"Si": {"count": 6, "shortest_Å": 2.37, "mean_Å": 2.52}, "W": {"count": 3, "shortest_Å": 2.96, "mean_Å": 3.08}}, "charge_e": -1.35, "volume_Å³": 22.0, "moment_μB": 0.0, "atoms_near": "Si 0.61 -0.11 -2.29; Si -0.53 -2.29 0.63; Si 2.43 0.20 0.57; Si -2.41 0.63 -0.58; Si -0.23 0.09 2.57; Si -0.79 2.52 0.37; W 1.26 2.10 1.66; W -2.46 -0.63 1.54; W -2.36 -1.97 -1.22; W -1.80 -0.08 -2.97"}, "at_the_top": {"neighbours": {"Si": {"count": 7, "shortest_Å": 2.38, "mean_Å": 2.54}}, "charge_e": -1.63, "volume_Å³": 22.5, "moment_μB": 0.0, "atoms_near": "Si -0.38 1.28 -1.97; Si 1.36 1.76 0.87; Si 1.92 -0.50 -1.33; Si -2.03 -0.77 1.08; Si 1.39 -1.95 0.67; Si -0.13 -1.13 2.58; Si -1.61 -2.17 -0.95; Si 2.73 -0.15 1.83; Si -1.51 1.56 2.50; Si 0.24 -2.46 -2.47; Si 2.13 2.11 -1.87"}, "moving_most_across_the_top": "the guest", "at_the_end": {"neighbours": {"Si": {"count": 7, "shortest_Å": 2.43, "mean_Å": 2.53}, "W": {"count": 3, "shortest_Å": 3.01, "mean_Å": 3.19}}, "charge_e": -1.6, "volume_Å³": 21.7, "moment_μB": 0.0}, "jump_Å": 2.57, "neighbours_left_behind": 6, "other_atoms_that_moved_over_1_Å": [], "band": [[0.0, 0.0], [0.4, 0.13], [0.8], [1.5, 0.86], [2.0, 0.59], [2.0, 0.6], [1.9, 1.08], [2.2, 0.6], [2.4, 0.32], [2.5, 0.19], [2.6, 0.32]], "band's_warnings": ["neb_end_point"], "other_bands'_tops_eV": ["1.58"], "moved_with_spin": false, "rise_in_the_cell's_pressure_from_start_to_top_GPa": 0.8, "estimated_change_at_a_relaxed_volume_eV": {"barrier": -0.01}}}, {"hop": 4, "cell": 3, "between_sites_of": "W", "barrier_eV": {"r²SCAN": 1.61, "PBEsol": 1.61, "RPBE": 1.44}, "end_over_start_eV": {"r²SCAN": 1.06, "PBEsol": 1.15, "RPBE": 1.0}, "substitution_energy_eV": {"r²SCAN": -0.37, "PBEsol": -0.25, "RPBE": -0.29}, "binding_to_the_vacancy_eV": {"r²SCAN": 0.58, "PBEsol": 0.52, "RPBE": 0.53}, "activation_over_the_host's_own_atom_eV": {"r²SCAN": -1.53, "PBEsol": -1.39, "RPBE": -1.49}, "barrier_of_the_host's_own_atom_eV": {"r²SCAN": 2.56, "PBEsol": 2.48, "RPBE": 2.4}, "vacancy's_formation_energy_with_no_guest_eV": {"r²SCAN": 1.39, "PBEsol": 1.53, "RPBE": 1.28}, "log10_of_the_hop's_rate_per_s": {"100 °C": {"r²SCAN": -8.8, "PBEsol": -8.8, "RPBE": -6.5, "spread": 2.3}, "400 °C": {"r²SCAN": 1.1, "PBEsol": 1.1, "RPBE": 2.4, "spread": 1.3}}, "in_r²SCAN": {"with_no_vacancy": {"distance_from_the_site_Å": 0.3, "neighbours": {"Si": {"count": 6, "shortest_Å": 2.33, "mean_Å": 2.47}, "W": {"count": 3, "shortest_Å": 3.06, "mean_Å": 3.12}}, "charge_e": -1.61, "volume_Å³": 20.6, "moment_μB": 0.0}, "at_the_start": {"neighbours": {"Si": {"count": 7, "shortest_Å": 2.3, "mean_Å": 2.52}, "W": {"count": 2, "shortest_Å": 3.02, "mean_Å": 3.07}}, "charge_e": -1.68, "volume_Å³": 21.2, "moment_μB": 0.0, "atoms_near": "Si 1.89 -0.95 0.92; Si 0.49 0.84 2.22; Si -2.16 0.80 -0.80; Si -0.47 -2.36 -0.62; Si 0.96 -0.36 -2.29; Si 1.09 1.89 -1.32; Si -0.97 -2.12 1.75; W -1.51 -0.98 -2.42; Si -2.68 0.31 1.46; W 2.71 1.44 0.62; Si -1.24 3.01 -0.77"}, "at_the_top": {"neighbours": {"Si": {"count": 7, "shortest_Å": 2.29, "mean_Å": 2.56}, "W": {"count": 2, "shortest_Å": 3.25, "mean_Å": 3.26}}, "charge_e": -1.53, "volume_Å³": 22.4, "moment_μB": 0.0, "atoms_near": "Si 2.11 -0.66 0.60; Si -1.74 -1.51 0.05; Si -0.09 1.25 -2.13; Si -0.35 -0.83 2.39; Si -0.92 -1.09 -2.13; Si 2.05 1.56 1.20; Si -2.30 1.00 1.43; Si -0.26 1.70 2.66; W 2.13 2.13 -1.23; W -2.98 0.22 -1.32; Si -0.12 3.36 -0.75"}, "moving_most_across_the_top": "the guest", "at_the_end": {"neighbours": {"Si": {"count": 6, "shortest_Å": 2.35, "mean_Å": 2.42}}, "charge_e": null, "moment_μB": 0.0}, "jump_Å": 3.25, "neighbours_left_behind": 8, "other_atoms_that_moved_over_1_Å": [], "band": [[0.0, 0.0], [0.6, 0.56], [1.6, 0.9], [1.6, 1.22], [1.6, 0.49], [1.6, 1.23], [1.6, 0.9], [1.7, 0.84], [2.5, 1.52], [3.2, 1.1], [3.2, 1.01]], "moved_with_spin": false, "rise_in_the_cell's_pressure_from_start_to_top_GPa": 0.76, "estimated_change_at_a_relaxed_volume_eV": {"barrier": 0.0}}}], "run_times": ["r²SCAN relaxations and elastic bands in our DFT code, for a hop into a vacancy, 4 runs (107 atoms): 31 to 55 s each on one H200.", "searches for lower electronic states, and single points in r²SCAN, PBEsol and RPBE, in our DFT code, 7 runs (107 to 108 atoms): 476 to 2,131 s each on 16 vCPUs (AMD EPYC).", "a search for paths on the learned potential PET-MAD-S 1.6, 4 runs (107 atoms): 527 to 933 s each on 4 vCPUs (AMD EPYC, Intel Xeon).", "r²SCAN relaxations and elastic bands in our DFT code, for a hop into a vacancy, 4 runs (107 atoms): 39 to 78 s each on one H100.", "searches for lower electronic states, and single points in r²SCAN, PBEsol and RPBE, in our DFT code, 8 runs (107 to 108 atoms): 28 to 98 s each on one H100.", "r²SCAN relaxations in our DFT code, of a guest on the host's site, 4 runs (108 atoms): 211 to 317 s each on 8 vCPUs (Intel Xeon).", "r²SCAN relaxation of an element's crystal in our DFT code, 2 runs (1 atoms): 10 to 20 s each on 8 vCPUs (AMD EPYC).", "PBEsol relaxation of an element's crystal in our DFT code, 2 runs (1 atoms): 7 to 20 s each on 8 vCPUs (AMD EPYC).", "RPBE relaxation of an element's crystal in our DFT code, 2 runs (1 atoms): 7 to 13 s each on 8 vCPUs (AMD EPYC)."]}